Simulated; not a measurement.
{"formula": "SrCuSbS3", "space_group": "Pbam", "property": "refractive index and optical absorption", "method": {"name": "r²SCAN by independent particles, moved to HSE06's gap, without excitons, local fields, phonons or spin–orbit coupling", "program": "dft", "known_error": "In our tests on 54 crystals with direct gaps over 1.2 eV, it missed the refractive index measured below the gap by 3% on average, while Abbe numbers were about a quarter too high, and absorption near the edge was often only half the measured."}, "notes": ["If p, d or f levels of Sb form a band edge, spin–orbit coupling mixes them, which can brighten a weak or forbidden transition, though not one that parity forbids, and can shrink the spread between polarisations.", "The onsets share the error of HSE06's gap. In our tests on 80 compounds of Cu or Ag, HSE06 missed the measured gap by 0.35 eV on average, and was usually too narrow.", "Coordinates of k are in the reciprocal axes of the conventional cell.", "The remaining notes are on the crystal's structure and ground state.", "r²SCAN puts Cu's and Ag's filled d levels too high, so such a compound's gap is typically 0.6 to 1.1 eV too narrow, and can close."], "caution": "Some of these results are doubtful; see the notes after them.", "structure": {"cell": {"a": 11.354, "b": 12.172, "c": 8.177}, "sites": [["Sr", "4g", -0.0003, 0.1687, 0], ["Sr", "4h", 0.1697, 0.5137, 0.5], ["Cu", "8i", 0.2278, 0.3221, 0.2438], ["Sb", "4g", 0.1948, 0.5346, 0], ["Sb", "4h", 0.0088, 0.7845, 0.5], ["S", "4g", 0.243, 0.734, 0], ["S", "4h", 0.2217, 0.7547, 0.5], ["S", "8i", 0.0227, 0.3488, 0.2782], ["S", "8i", 0.163, 0.9897, 0.2164]], "relaxed_in": "r²SCAN", "starting_structure": "a guess, made by putting other elements into another crystal's structure, and relaxing or resizing it with learned potentials"}, "values": {"refractive_index_at_long_wavelengths": 2.57, "electronic_permittivity": 6.59, "refractive_index_at_589_nm": 2.85, "refractive_index_at_589_nm_by_polarisation": {"along a": 2.86, "along b": 2.85, "along c": 2.84}, "birefringence_at_long_wavelengths": 0.017, "birefringence_at_589_nm": 0.028, "abbe_number": null, "onset_of_direct_absorption_at_1_per_μm_eV": 2.3, "onset_above_band_gap_eV": 0.29, "onset_of_direct_absorption_at_10_per_μm_eV": 2.73, "direct_absorption_at_589_nm_per_μm": 0.1, "efficiency_of_an_ideal_solar_cell_0.5_μm_thick_by_direct_absorption_percent": 15.4}, "ground_state": {"method": "r²SCAN", "program": "dft", "energy_above_hull_meV_per_atom": 3, "magnetic_order": "none"}, "notes_on_the_results": {"notes": ["Every transition is moved up by 0.73 eV, which makes the least direct gap 2.02 eV, as in HSE06. That is also its band gap, to within 0.02 eV.", "The transition across r²SCAN's least direct gap, at a point near k = (0.11, 0, 0), is weak: its Kane energy 2|p|²/m is 0.03 eV, as a mean over polarisations (0.09 along a, 0.00 along b and 0.00 along c). The first transition at that point whose mean Kane energy is 1 eV or more lies 1.54 eV higher.", "Some polarisation reaches 1 per μm at 2.25 eV, and at 2.36 eV all of them do, a spread of 0.11 eV. By axis, it is first reached at 2.25 eV along a, 2.27 eV along b and 2.36 eV along c.", "Up to 9 eV, the mean ε₂, smoothed by 0.1 eV, has a peak of 7.6 at 5.5 eV.", "Light of 589 nm lies above the direct gap, so the index there is the real part of a complex one, which we haven't tested and which can change fast with the wavelength. The mean index rises by 0.3663 from 656 to 486 nm, for an Abbe number of 5.1, which doesn't count, since the crystal absorbs at or near those wavelengths.", "Sunlight (AM1.5G) offers 14.3 mA/cm² above the band gap of 2.01 eV, of which a film 500 nm thick on a mirror, with no reflection at its front, absorbs 9.8. With only the radiative loss of a perfect absorber with that gap, a film's efficiency would be 15.4%."]}, "run_times": {"this_property": ["HSE06 single point with band energies (48 atoms, 4 k-points, bands at 8 k-points): 98 s on 32 vCPUs (Intel Xeon).", "r²SCAN single point with independent-particle optics (48 atoms, 16 k-points, 495 bands, k·p interpolation between the k-points): 3.2 min on 16 vCPUs (Intel Xeon).", "r²SCAN single point with independent-particle optics (48 atoms, 16 k-points, 1 k-point for the optics, 109 empty bands): 74 s on 16 vCPUs (Intel Xeon).", "Together these used 2.1 vCPU-hours."]}}